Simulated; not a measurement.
{"formula": "MnPdCuAu", "space_group": "I-4m2", "property": "Bader charges", "method": {"name": "r²SCAN, with Bader's analysis of the density", "program": "our DFT code", "known_error": "In our tests on over 100 crystals, our DFT code's and VASP's mean charges of an element differed by 0.01 e in the median, and by about 0.3 e at most, in perchlorates, where our DFT code's match a calculation with all the electrons."}, "notes": ["A Bader charge is not an oxidation state: in a salt it's usually smaller, and in an alloy it also counts how the atoms share the space.", "Our own script averages the atoms' charges, and gives any maximum of the density on a bond between two like atoms of a non-metal or metalloid to those atoms.", "Electrons between the atoms, as in an electride, count as an atom's unless the density has a maximum there.", "The values leave out spin–orbit coupling.", "The remaining notes are on the crystal's structure and ground state.", "r²SCAN can give a metal moments that are too large, or that the real one lacks, and can choose the wrong order."], "caution": "The crystal's structure or ground state is in some doubt; see the notes after the results.", "values": {"mean_charges_e": {"Mn": 0.97, "Pd": -0.42, "Cu": 0.15, "Au": -0.7}, "mean_basin_volumes_Å3": {"Mn": 10.7, "Pd": 16.6, "Cu": 11.9, "Au": 19.2}}, "structure": {"cell": {"a": 3.972, "c": 7.408}, "sites": [["Mn", "2a", 0, 0, 0], ["Pd", "2c", 0, 0.5, 0.25], ["Cu", "2b", 0, 0, 0.5], ["Au", "2d", 0, 0.5, 0.75]], "relaxed_in": "r²SCAN", "starting_structure": "a calculated one from the Alexandria database"}, "ground_state": {"method": "r²SCAN", "program": "our DFT code", "energy_above_hull_meV_per_atom": 0, "magnetic_order": "antiferromagnetic"}, "notes_on_the_results": {"notes": ["The remaining notes are on the crystal's structure and ground state.", "The crystal's relaxation began in space group F-43m with 4 atoms in the primitive cell, and didn't keep that symmetry.", "Against the structure on which the magnetic orders were first compared, the lowest one's relaxation strains the crystal by up to 18.1%."]}, "run_times": {"this_property": ["Our DFT code, r²SCAN single point with Bader charges (8 atoms, 2,048 k-points, spin-polarised): 53 s on 16 vCPUs (AMD EPYC)."]}}